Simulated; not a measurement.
{"formula": "C16H10N4O8Zn2", "space_group": "P2_1/c", "property": "orbital make-up of the electronic states", "method": {"name": "r²SCAN+rVV10, with Löwdin's projections of the states", "program": "our DFT code", "known_error": "In our tests on 61 crystals, our DFT code and VASP agreed within 0.05 eV on a centre and 1 point on a share nine times in ten, but another choice of orbitals often changes a share by 10 to 60% of itself, and typically moves a centre by 0.1 eV, or by 0.3 for an early metal's d and 0.7 for a metal's p."}, "notes": ["Our DFT code projects the states on free atoms' orbitals, made orthogonal by Löwdin's method, and our own script averages over energy, so counts and shares are approximate.", "A shell's centre is the mean energy of the middle 80% of its filled states, over all its element's atoms, and its marks are the means around their 10% and 90% points. Its count includes its share of the bonds, so a formally empty shell has one too.", "In our tests against measurement (in arXiv:1505.05245 and arXiv:2007.11150), r²SCAN put the d states of Zn and Cd 1.6 to 3.2 eV too high.", "Energies are from the valence-band top, and states are counted down to −12 eV, or −17 for Zn 3d. A shell may have gaps between its marks, so its centre is a mean and needn't be a level. Weight in a distant band can pull a mark far out, and the centre too.", "The shares of the highest filled and the lowest empty state are means over any states that are degenerate with them. Those within 0.3 eV can differ, since a flatter band nearby can outweigh that state.", "The rest of the states lies in shells that aren't named, such as most elements' outer s, or in no orbital, as between the atoms. Most metals' empty p shells aren't projected on, so their neighbours' counts and shares take in part of that weight.", "The remaining notes are on the crystal's structure and ground state.", "The gap in r²SCAN+rVV10 is typically 20 to 30% too narrow, by our tests."], "caution": "Some of these results are doubtful; see the notes after them.", "structure": {"cell": {"a": 11.819, "b": 8.272, "c": 8.983, "beta": 102.09}, "sites": [["Zn", "4e", 0.1228, 0.0537, 0.1276], ["C", "4e", 0.0661, 0.192, 0.8243], ["C", "4e", 0.17, 0.213, 0.4169], ["C", "4e", 0.197, 0.7092, 0.0703], ["C", "4e", 0.3141, 0.6728, 0.7557], ["C", "4e", 0.3427, 0.6663, 0.2655], ["C", "4e", 0.4244, 0.5802, 0.3808], ["C", "4e", 0.4248, 0.0888, 0.8904], ["C", "4e", 0.5014, 0.6671, 0.4922], ["O", "4e", 0.0224, 0.2409, 0.6947], ["O", "4e", 0.0344, 0.0719, 0.893], ["O", "4e", 0.2033, 0.0936, 0.3523], ["O", "4e", 0.2127, 0.2425, 0.0504], ["N", "4e", 0.2228, 0.6477, 0.6357], ["N", "4e", 0.2673, 0.5946, 0.1455], ["H", "4e", 0.1298, 0.6864, -0.029], ["H", "4e", 0.2641, 0.0242, 0.6154], ["H", "4e", 0.35, 0.5753, 0.8294], ["H", "4e", 0.3664, 0.1606, 0.8065], ["H", "4e", 0.5034, 0.7021, -0.0132]], "relaxed_in": "r²SCAN+rVV10", "starting_structure": "a measured one from the Crystallography Open Database"}, "values": {"filled_shells": {"Zn 3d": {"electrons_per_atom": 10.0, "centre_eV": -5.29, "lower_mark_eV": -6.6, "upper_mark_eV": -3.4}, "C 2p": {"electrons_per_atom": 2.4, "centre_eV": -5.76, "lower_mark_eV": -10.3, "upper_mark_eV": -1.4}, "O 2p": {"electrons_per_atom": 4.7, "centre_eV": -4.76, "lower_mark_eV": -8.6, "upper_mark_eV": -1.9}, "N 2p": {"electrons_per_atom": 3.7, "centre_eV": -6.05, "lower_mark_eV": -11.1, "upper_mark_eV": -2.5}, "H 1s": {"electrons_per_atom": 0.6, "centre_eV": -7.31, "lower_mark_eV": -11.1, "upper_mark_eV": -4.3}}, "shares_within_0.3_eV_of_the_valence_band_top_percent": {"C 2p": 95, "N 2p": 4, "the rest": 1}, "shares_within_0.3_eV_of_the_conduction_band_bottom_percent": {"C 2p": 47, "O 2p": 47, "N 2p": 1, "the rest": 5}, "shares_of_the_highest_filled_state_percent": {"C 2p": 96, "N 2p": 3, "the rest": 1}, "shares_of_the_lowest_empty_state_percent": {"O 2p": 48, "C 2p": 47, "the rest": 5}}, "ground_state": {"method": "r²SCAN+rVV10", "program": "our DFT code", "energy_above_hull_meV_per_atom": 170, "magnetic_order": "none"}, "notes_on_the_results": {"notes": ["What a shell has below the lowest energy that is counted, as in the 2s bands of N, O and F, is left out, so its count can be short. That limit may run through a band here, so the marks and centres of C 2p, N 2p and H 1s may depend on it.", "The remaining notes are on the crystal's structure and ground state.", "Its volume ends 7% smaller and its cell's a ends 9% shorter than in the measured structure from which it began."]}, "run_times": {"this_property": ["Our DFT code, r²SCAN+rVV10 single point with density of states (80 atoms, 3×3×3 k-mesh, 245-point k-mesh for the density of states): 2.2 min on 16 vCPUs (AMD EPYC)."]}}